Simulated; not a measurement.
{"formula": "Mg2Ir5SiB2", "space_group": "P4/mbm", "property": "Seebeck coefficient against doping and temperature", "of": {"carriers": "holes"}, "method": {"name": "Boltzmann equation at a constant relaxation time, on r²SCAN's bands with spin–orbit coupling", "program": "The DFT code and BoltzTraP2 26.3.1", "known_error": "In our tests on six undoped semimetals at 300 K, it had the wrong sign in four, and missed the measured coefficients by 9 to 177 μV/K. In later tests with the DFT code on ScAs and WSi₂, whose bands overlap by over 1 eV, it had the right signs, and missed their small coefficients by up to 7 μV/K. Our only test on a doped crystal whose bands overlap by over 0.1 eV in r²SCAN was Cu₃SbSe₄, which is really a semiconductor, and there it missed measured coefficients by up to 340 μV/K."}, "notes": ["Each mass is that of one parabolic band with as many holes and the same conductivity or Seebeck coefficient. Those are of the holes alone, and count the undoped crystal's own among them.", "The values without an axis are for grains of all orientations side by side.", "While one sign of carrier conducts, the coefficient depends on how the relaxation time changes with energy, and not on its length. The second set of values has scattering in proportion to the density of states, which in doped crystals missed measurements by more, nearly always falling short, and sometimes had the wrong sign. Among undoped semimetals it had the measured sign in CoSi, NbP, NbAs, TaAs and ScAs, but on r²SCAN's bands not in Fe₂VAl.", "Doping only moves the Fermi level in the static crystal's bands, which is crude at 10²¹ per cm³. Phonon drag and polarons are left out, and whether the crystal can be so doped or so heated isn't calculated."], "caution": "Some of these results are doubtful; see the notes after them.", "values": {"seebeck_coefficient_microvolt_per_K": null}, "structure": {"cell": {"a": 9.336, "c": 2.893}, "sites": [["Mg", "4g", 0.1749, 0.6749, 0], ["Ir", "2c", 0, 0.5, 0.5], ["Ir", "8j", 0.0723, 0.2092, 0.5], ["Si", "2a", 0, 0, 0], ["B", "4g", 0.3741, 0.8741, 0]], "relaxed_in": "r²SCAN", "starting_structure": "a measured one from the Crystallography Open Database"}, "ground_state": {"method": "r²SCAN", "program": "dft", "energy_above_hull_meV_per_atom": 0, "magnetic_order": "none"}, "notes_on_the_results": {"notes": ["The interpolation puts a band edge 55 meV beyond every calculated level, which is more than our check allows. So the figures are only a guide, and aren't counted as this crystal's values.", "The undoped crystal's own electrons and holes change the coefficient by 10 μV/K or more up to 10²¹ per cm³ at 300 K, up to 10²¹ at 600 K and up to 10²¹ at 900 K, and the second set's often at heavier doping and lower temperature too. Those values hang on the overlap, and on giving electrons and holes the same relaxation time. r²SCAN can close a real gap. HSE06 gives these bands no gap.", "The bands have an overlap of 1.98 eV, against an overlap of 2.10 eV without spin–orbit coupling. A narrow gap or an overlap can change much with the method, and these results with it.", "Within 0.3 eV of their top, the valence bands have maxima at Z (one valley), at a point near k = (0.5, 0.29, 0.5) (4 valleys, 0.01 eV lower) and at a point near k = (0.08, 0.08, 0.5) (one valley, 0.23 eV lower). Here k is in the reciprocal axes of the conventional cell. Valleys with a barrier of under 15 meV between them count as one.", "BoltzTraP2 interpolated the bands from 646 k-points that symmetry leaves distinct, and misses further points in and around the overlap by about 5 meV.", "If the real crystal has a gap, even HSE06 may leave it too narrow or closed, since the structure was relaxed without one, which can move the bonds that set it.", "The undoped values hang on the overlap, and the coefficient above all on the assumption that electrons and holes have the same relaxation time.", "The highest power factor is sought among the dopings of 10¹⁷ to 10²¹ per cm³ that give the coefficient the carriers' own sign, and leave the Fermi level within 0.5 eV of the overlap. At 300, 600 and 900 K it is still rising at one of those limits. At 300, 600 and 900 K its coefficient is under 100 μV/K in size, so the carriers' own conduction of heat would leave a poor thermoelectric."]}, "run_times": {"this_property": ["r²SCAN+SOC single point with band energies, 6 runs (20 atoms, 224 k-points): from 37 s (bands at 27 k-points) to 85 s (bands at 131 k-points) on 16 vCPUs (AMD EPYC), summing to 6.6 min.", "BoltzTraP2, band interpolation and Boltzmann transport (20 atoms, 28 bands, 646 irreducible k-points): 18 s on 4 vCPUs (AMD EPYC).", "BoltzTraP2, band interpolation and search for valleys (20 atoms, 28 bands, 646 irreducible k-points): 11 s on 4 vCPUs (AMD EPYC).", "Together these used 1.8 vCPU-hours."]}}